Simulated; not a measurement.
{"formula": "Sr2ZnUS5", "space_group": "Cmc2_1", "property": "magnetic ordering temperature, exchange couplings and magnons", "method": {"name": "r²SCAN fit to collinear orders' energies, with a classical Monte Carlo", "program": "The DFT code and UppASD 6.0.2", "known_error": "Our tests had too few crystals with such spins to give its error."}, "notes": ["These values belong to the calculated collinear order, which may well not be the real one, and another order would have others.", "The couplings are from the energies of collinear orders, with the relaxed crystal held. 10 runs were made, in cells of up to 36 atoms. The k-meshes have 24 to 81 points.", "The Curie–Weiss temperature is much rougher than an ordering temperature, and can have the wrong sign where couplings compete.", "With the same couplings, quantum spins S would have mean-field and Curie–Weiss temperatures (S + 1)/S times as large as these classical ones.", "The remaining notes are on the crystal's structure and ground state.", "A partly filled 5f shell has several states in r²SCAN, and a calculation can end in one that is up to 0.1 eV per atom above the lowest, with another gap and another ranking of the magnetic orders.", "The ground state's moments on uranium are the spins alone, without the orbital moments that spin–orbit coupling brings. The real moments on uranium, and their order, may be quite different, or they may vanish.", "r²SCAN puts the filled 5f levels of uranium too high and the empty ones too low, so the real gap may be much wider than r²SCAN's.", "r²SCAN can choose the wrong magnetic order, or give one to a crystal that really has none."], "caution": "Some of these results are doubtful; see the notes after them.", "values": {"neel_temperature_K": null}, "structure": {"cell": {"a": 4.042, "b": 17.347, "c": 12.416}, "sites": [["Sr", "4a", 0, 0.108, 0], ["Sr", "4a", 0, 0.1222, 0.3624], ["Zn", "4a", 0, 0.4459, 0.2488], ["U", "4a", 0, 0.2042, 0.664], ["S", "4a", 0, 0.0489, 0.6489], ["S", "4a", 0, 0.2911, 0.0173], ["S", "4a", 0, 0.3094, 0.3131], ["S", "4a", 0, 0.356, 0.6776], ["S", "4a", 0, 0.4976, 0.9119]], "relaxed_in": "r²SCAN", "starting_structure": "a calculated one from the Alexandria database"}, "ground_state": {"method": "r²SCAN", "program": "dft", "energy_above_hull_meV_per_atom": 28, "magnetic_order": "antiferromagnetic", "kind_of_order_is_decided_in_this_method": false}, "notes_on_the_results": {"notes": ["Because of the f moments of U, none of the figures below is given as a value.", "They are fitted to E = −Σ J e·e over pairs of unit vectors, so a positive J favours parallel spins. There are 3 couplings, out to 8.9 Å, which take in those of longer bonds. Of the couplings, 2 are too small to tell from none, and taken as none. The fit has no separate term for one bond within that reach, at 8.08 Å, so its coupling is either missing or taken in by others. The model lacks a coupling between spins two steps apart along a row of neighbours, at 8.1 Å, which no order in a merely doubled cell can show. The fit misses the energies by 0.30 meV per spin, where those energies span 17 meV per spin. So large a misfit could hide weak couplings that matter, so the results are rough. The spins are U 2.0 μB, by the orders' net moments. Spin–orbit coupling is left out, and the functional describes the f moments of U badly, so what follows may be far from the truth.", "The chief couplings in meV, each with the first atom's number of such neighbours: U–U +8.3 (2 at 4.04 Å).", "All of one atom's couplings add up to: U +16.7 meV.", "In the model this order is stable against every small turn, so no spiral, canting or other order lies lower. But the coupling that the model lacks, two steps along a row, can turn such an order into a spiral, and usually lowers the ordering temperature. So a spiral isn't ruled out for the crystal.", "In a classical Monte Carlo (UppASD) it orders at 1.2 K, against 65 K in mean field. Its couplings of over a twentieth of the strongest join the spins only into chains. The Monte Carlo's figure then rests on what little holds the order together, and on the shape of the sample that was simulated, so it isn't given as a value. Whether and where the real crystal orders would also depend on quantum fluctuations and on the anisotropy, which is left out. The Curie–Weiss temperature is +65 K for these classical spins.", "Magnons, by UppASD's linear spin-wave theory without anisotropy: their band is 33 meV wide, and a softer mode lies below the long waves, so no speed is given for them.", "The remaining notes are on the crystal's structure and ground state.", "The magnetic order is undecided, since the lowest states are too close to rank with confidence."]}, "run_times": {"this_property": ["r²SCAN single point, 10 runs (spin-polarised): from 45 s (18 atoms, 81 k-points) to 5.1 min (36 atoms, 24 k-points) on 16 vCPUs, summing to 14 min.", "UppASD, classical Heisenberg Monte Carlo temperature scan with the model's ground state and spin waves (4 spins and 4 couplings per cell, supercells of some thousands of spins): 17 s on 16 vCPUs (Intel Xeon).", "Together these used 3.8 vCPU-hours."]}}